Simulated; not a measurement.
{"formula": "Mo", "space_group": "Im-3m", "property": "surface energy and work function", "of": {"face": "(1 0 0)", "termination": "half a plane of Mo, with Mo at 1.58 Å beneath it as cut"}, "method": {"name": "r²SCAN on a slab", "program": "dft", "known_error": "In our r²SCAN tests, work functions were 0.2 eV too low on average and up to 0.7 (37 faces of 16 crystals), and five elements' mean surface energies within 21% of measurement; compounds' are untested."}, "notes": ["The surface stress is rough: in our test on one face of a metal, it went from 0.8 to 1.9 N/m with the mesh and the thickness.", "The cut leaves half of one plane on each side, and a face that ends in a whole plane can have very different values. The measurements needn't be of this ending.", "The cut breaks 80.6 Mo–Mo (2.73 to 3.15 Å) bonds per nm², for the two new faces together.", "The slab is bare and stoichiometric. A learned potential (PET-OMat) chose its cut and starting positions, from which r²SCAN relaxed it. A reconstruction may have been missed, and no other thickness was tried."], "values": {"surface_energy_J_per_m2": 3.37, "work_function_eV": 3.06, "tensile_surface_stress_averaged_over_directions_N_per_m": 4.4, "outer_atoms_move_out_from_slab_middle_A": {"Mo": -0.28}}, "measured": ["The measured work function is 4.6 ± 0.15 eV, at room temperature, by photoelectric yield, on a polycrystalline film (Eastman, Physical Review B, 1970).", "The measured work function is 4.45 eV, on the (100) face, on a single crystal (quoted by Tran et al., arXiv:1902.07811, 2019).", "The measured work function is 4.95 eV, on the (110) face, on a single crystal (quoted by Tran et al., arXiv:1902.07811, 2019).", "The measured work function is 4.52 eV, on the (111) face, on a single crystal (quoted by Tran et al., arXiv:1902.07811, 2019).", "The measured work function is 4.36 eV, on the (211) face, on a single crystal (quoted by Tran et al., arXiv:1902.07811, 2019).", "The measured mean surface energy is 3 J/m² (quoted by Gitzhofer et al., Materials, 2021).", "A measured value depends on the face, and on how clean and flat the surface was.", "Measured on Mo (Im-3m): mean surface energy 1.96 J/m² (solid at melting point).", "Measured on Mo (Im-3m): mean surface energy 1.96 J/m² (at melting point).", "Measured: work function 4.3 eV (bcc, (100) face, field emission).", "Measured: work function 4.4 eV (bcc, single crystal, (100) face, thermionic emission).", "Measured: work function 4.53 eV (bcc, (100) face, mean of 4 values, photoemission)."], "structure": {"cell": {"a": 3.151}, "sites": [["Mo", "2a", 0, 0, 0]], "relaxed_in": "r²SCAN", "starting_structure": "a measured one from the Crystallography Open Database", "slab": {"atoms": 20, "thickness_A": 15.8, "surface_cell": {"a": 4.46, "b": 4.46, "gamma": 90.0}}}, "ground_state": {"method": "r²SCAN", "program": "dft", "energy_above_hull_meV_per_atom": 0, "magnetic_order": "none"}, "notes_on_the_results": {"notes": ["Another cut of this face gives 3.49 J/m²."]}, "run_times": {"this_property": ["The learned potential PET-OMat, screening and relaxations of candidate slabs, 3 runs (at most 112 atoms): from 15 s (1 face) to 25 s (7 faces) on 16 vCPUs, summing to 56 s.", "r²SCAN relaxation in a fixed cell, 4 runs (cell with vacuum): from 9 s (7 atoms, 196 k-points, 5 steps) to 55 s (20 atoms, 81 k-points, 4 steps) on 16 vCPUs, summing to 1.8 min.", "r²SCAN single point, 6 runs: from 11 s (1 atom, 12,000 k-points) to 25 s (1 atom, 13,260 k-points) on 4 vCPUs (AMD EPYC), summing to 1.9 min.", "r²SCAN single point, 2 runs (cell with vacuum): 11 s (12 atoms, 260 k-points) and 13 s (20 atoms, 169 k-points) on 16 vCPUs (AMD EPYC).", "Together these used 57 vCPU-minutes.", "These runs were for 4 cuts of its faces together."]}}